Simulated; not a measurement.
{"material": "amorphous SiO₂/largely crystalline HfO₂ with an oxide layer of 75% Pa and 25% Ga", "family": "dipole layers between amorphous silica and largely crystalline hafnia", "design": {"dopant": "Pa", "codopant": "Ga", "share": 25}, "added_cations_1e14_per_cm2": {"Ga": 1.81, "Pa": 5.44}, "method": "Learned potentials made this structure. NEP89 quenched the two films, and PET-MAD relaxed them, and then, with every mass set to 25 u, melted the middle of the stack at 5000 K, held it at 3200 K for 4.5 ps, cooled it to 1400 K in 9 ps and then to 100 K, and relaxed it. r²SCAN at 500 eV (PAW, Γ point, dipole correction) then relaxed it for up to 12 steps, towards 0.12 eV/Å. Atoms tagged 0 stayed where the potentials put them, and those tagged 2 moved as one body. The undoped stacks' and crystalline oxides' values were calculated beforehand in the DFT code, with the same PAW files. A threshold shift is the vacuum step of a blank, which is the same stack with a layer of HfO₂, less this stack's.", "check_against_measurements": "This method missed its check: for six elements, differences between mean shifts were 0.32 V off, where 0.25 was allowed and predicting no change gives 0.44. That supports a large change's direction, and not its size. The other quantities are unchecked. No measured shift was compared for Ga. No measured shift was compared for Pa.", "limits": "There is no silicon channel, gate metal or fixed charge, and the layer was put at the interface by hand. The potentials have no explicit long-range electrostatics. PET-MAD's energies favour large dipoles more than r²SCAN's do, so it probably exaggerates differences between layers. The slab's free faces can set its gap. The melt's height is fixed by an assumed volume for each oxide, which the added thickness mostly repeats.", "note": "This is one small glass. Its step scatters from glass to glass by 0.6 to 1.2 V, depending on the layer, so only the mean of many is a prediction. A state's shares are as the DFT code divides it among the atoms, and another division would give other shares.", "zero_of_the_shifts": "The blank only adds HfO₂ to HfO₂, which should shift nothing, yet its vacuum step lies 0.26 ± 0.05 V from that of the stack with no layer, for an unknown cause. So the zero of these shifts is unsure by about that much, and those from the blank were mostly more negative than the measured ones. This layer's mean shift is negative from the blank and positive from the stack with no layer, so the calculation doesn't show which way it moves a threshold.", "threshold_shift_of_all_cells_V": {"mean": -0.136, "standard_error": 0.065, "cells": 128, "mean_from_the_stack_with_no_layer": 0.129}, "r2SCAN": {"vacuum_step_hafnia_less_silica_eV": -1.533, "slab_gap_eV": 3.104, "highest_filled_state_shares": {"O": 0.93, "Si": 0.0, "Hf": 0.03, "Ga": 0.01, "Pa": 0.03}, "lowest_empty_state_shares": {"O": 0.1, "Si": 0.0, "Hf": 0.0, "Ga": 0.0, "Pa": 0.9}, "threshold_shift_V": -0.162, "largest_force_left_eV_per_angstrom": 0.093, "dopants": {"Ga": {"effective_coordination_number": 3.98, "oxygen_bond_angstrom": 1.844, "share_of_its_oxygens_on_Si": 0.25, "share_of_its_oxygens_on_Hf": 0.5}, "Pa": {"effective_coordination_number": 5.52, "oxygen_bond_angstrom": 2.184, "share_of_its_oxygens_on_Si": 0.33, "share_of_its_oxygens_on_Hf": 0.56}}, "Si_O_Si_bridges": 39, "oxygens_on_one_Si": 19, "O_O_bonds": 0}, "structure_from_the_learned_potentials": {"cell_angstrom": [10.5, 10.5, 30.0], "elements": "O O O O O Si Si O O O O O O O Si O O Si O O O Si Si Si Si O O Si O O O Si O Si O O O O O O O Si O O O Si O Si O O Si Si O O Si O Si O O Si Si O O O Si O Si O O Si O Si O O O O Hf Hf O Hf Hf O O O O O O O O Hf O O Hf Hf O Hf O Hf Hf O O O Hf O Hf Hf O Hf O Hf O O O O Hf O Hf Hf O Hf O Hf O Hf O O O O O O O O O O O O O O O Hf Hf Hf O O O O O Ga O O O O Pa O Ga Pa Pa Pa O O O O O O O O O Pa O Pa", "tags": "00010000110000011110000101110100111110010010011010111110110100111001111021121221221111122221212221111121122211212212122211121112221211222121211211111111111111111111111111", "positions_angstrom": [[8.595, 2.858, 5.413], [7.49, 2.323, 7.724], [4.572, 2.184, 8.008], [4.213, 7.002, 12.709], [8.938, 7.068, 8.665], [7.246, 3.088, 6.315], [4.482, 1.883, 6.419], [7.182, 4.684, 6.597], [7.695, 3.117, 11.664], [3.297, 0.792, 9.954], [0.291, 10.341, 8.078], [3.583, 8.041, 5.962], [9.866, 8.601, 6.372], [5.073, 6.066, 6.526], [10.054, 2.414, 6.016], [5.152, 8.344, 15.512], [1.784, 5.356, 12.415], [4.737, 1.406, 9.406], [3.383, 2.865, 12.614], [5.875, 2.416, 5.735], [7.478, 7.368, 6.563], [3.532, 6.531, 6.566], [8.811, 2.454, 8.646], [7.234, 9.248, 11.661], [6.568, 6.095, 7.1], [8.802, 3.824, 9.467], [3.835, 8.679, 10.717], [0.63, 9.582, 19.666], [2.935, 6.519, 8.086], [3.476, 4.877, 10.082], [10.207, 0.818, 5.678], [3.209, 9.513, 6.549], [7.481, 7.61, 15.264], [10.092, 8.778, 11.877], [0.603, 9.609, 12.749], [10.492, 0.53, 19.087], [9.024, 1.164, 9.568], [2.65, 5.409, 5.752], [6.499, 6.269, 8.721], [5.564, 2.258, 10.506], [4.184, 0.282, 6.174], [2.167, 3.931, 6.293], [1.024, 5.692, 9.871], [8.343, 9.506, 8.19], [10.048, 2.59, 7.626], [7.655, 6.85, 9.699], [2.359, 1.2, 18.614], [9.527, 10.202, 9.088], [9.947, 4.571, 11.746], [0.786, 3.398, 5.59], [3.616, 1.159, 17.576], [4.32, 8.591, 12.307], [10.01, 9.366, 10.356], [5.341, 10.379, 9.188], [0.558, 5.745, 11.441], [2.064, 4.099, 7.927], [3.83, 9.771, 9.536], [5.902, 8.91, 12.48], [1.741, 9.798, 5.954], [8.548, 4.294, 10.981], [8.673, 8.107, 7.396], [3.147, 9.31, 8.152], [10.467, 7.201, 11.751], [7.247, 4.348, 15.352], [6.703, 8.985, 15.714], [3.262, 2.797, 5.888], [2.335, 5.307, 8.998], [7.807, 5.743, 10.882], [7.24, 0.352, 11.341], [6.674, 1.844, 11.639], [8.579, 8.893, 12.47], [0.245, 10.005, 6.488], [3.765, 2.757, 24.52], [4.876, 2.709, 20.825], [6.853, 7.887, 19.347], [1.324, 2.757, 24.58], [8.836, 1.073, 20.428], [2.473, 4.506, 24.155], [8.973, 8.006, 22.566], [0.665, 6.569, 19.004], [10.385, 6.255, 23.056], [9.014, 9.761, 24.516], [2.188, 6.526, 20.449], [3.661, 2.629, 16.902], [6.105, 1.844, 13.148], [4.811, 9.766, 20.816], [9.4, 5.594, 18.452], [9.013, 2.76, 24.519], [6.572, 2.758, 24.573], [2.472, 1.006, 24.154], [6.253, 1.008, 22.755], [6.941, 4.187, 18.962], [7.719, 4.508, 24.147], [3.154, 4.68, 20.444], [1.324, 9.754, 24.579], [10.386, 2.758, 23.05], [8.976, 1.014, 22.562], [0.824, 2.546, 19.059], [3.462, 1.066, 20.472], [10.18, 9.703, 21.042], [9.301, 3.013, 18.827], [4.366, 8.028, 18.628], [2.472, 8.005, 24.156], [4.7, 6.294, 20.868], [2.641, 4.54, 17.051], [5.134, 6.258, 23.046], [6.249, 4.508, 22.756], [7.72, 8.007, 24.148], [3.566, 10.404, 16.595], [7.554, 1.607, 14.744], [3.725, 1.008, 22.568], [0.935, 3.14, 17.055], [6.573, 6.259, 24.572], [3.766, 9.76, 24.526], [8.517, 7.865, 20.529], [3.724, 8.012, 22.569], [3.366, 8.183, 20.403], [7.722, 1.008, 24.146], [1.001, 1.007, 22.764], [10.388, 9.756, 23.049], [10.064, 6.197, 20.884], [8.783, 4.422, 20.414], [1.752, 8.548, 18.799], [5.135, 2.758, 23.047], [4.738, 0.889, 18.761], [4.95, 4.474, 13.914], [10.273, 2.73, 20.952], [0.999, 4.509, 22.769], [1.326, 6.256, 24.587], [3.768, 6.258, 24.523], [7.73, 9.806, 20.592], [6.573, 9.759, 24.574], [6.496, 6.056, 17.269], [2.142, 9.931, 20.614], [8.97, 4.514, 22.564], [3.722, 4.512, 22.566], [9.014, 6.257, 24.527], [5.728, 1.988, 15.621], [1.001, 8.002, 22.767], [6.258, 9.833, 19.115], [5.134, 9.759, 23.05], [5.97, 6.056, 19.219], [7.717, 2.758, 21.026], [6.25, 8.009, 22.757], [1.866, 1.194, 14.521], [7.504, 5.994, 20.664], [7.244, 10.205, 14.802], [1.908, 9.921, 13.919], [7.245, 1.159, 19.068], [8.769, 2.21, 16.253], [2.426, 3.89, 15.043], [9.329, 1.977, 13.769], [5.958, 6.097, 15.281], [2.352, 2.745, 20.593], [6.358, 2.626, 19.752], [4.105, 2.313, 14.484], [3.192, 8.166, 16.721], [3.842, 4.918, 12.172], [1.687, 6.375, 17.246], [4.112, 4.857, 18.704], [9.938, 4.552, 15.298], [3.948, 5.968, 16.119], [6.727, 9.512, 17.23], [9.965, 8.3, 19.143], [7.216, 8.253, 10.362], [1.523, 4.536, 19.07], [1.943, 8.61, 15.246], [0.419, 2.867, 14.759], [3.557, 9.706, 13.166], [8.576, 4.174, 17.029]]}, "structure_after_r2SCAN": {"cell_angstrom": [10.5, 10.5, 30.0], "elements": "O O O O O Si Si O O O O O O O Si O O Si O O O Si Si Si Si O O Si O O O Si O Si O O O O O O O Si O O O Si O Si O O Si Si O O Si O Si O O Si Si O O O Si O Si O O Si O Si O O O O Hf Hf O Hf Hf O O O O O O O O Hf O O Hf Hf O Hf O Hf Hf O O O Hf O Hf Hf O Hf O Hf O O O O Hf O Hf Hf O Hf O Hf O Hf O O O O O O O O O O O O O O O Hf Hf Hf O O O O O Ga O O O O Pa O Ga Pa Pa Pa O O O O O O O O O Pa O Pa", "tags": "00010000110000011110000101110100111110010010011010111110110100111001111021121221221111122221212221111121122211212212122211121112221211222121211211111111111111111111111111", "positions_angstrom": [[8.595, 2.858, 5.413], [7.49, 2.323, 7.724], [4.572, 2.184, 8.008], [4.316, 6.879, 12.617], [8.938, 7.068, 8.665], [7.246, 3.088, 6.315], [4.482, 1.883, 6.419], [7.182, 4.684, 6.597], [7.685, 3.125, 11.71], [3.312, 0.793, 9.965], [0.291, 10.341, 8.078], [3.583, 8.041, 5.962], [9.866, 8.601, 6.372], [5.073, 6.066, 6.526], [10.054, 2.414, 6.016], [4.916, 8.059, 15.669], [1.818, 5.439, 12.351], [4.749, 1.401, 9.403], [3.28, 2.842, 12.626], [5.875, 2.416, 5.735], [7.478, 7.368, 6.563], [3.532, 6.531, 6.566], [8.811, 2.454, 8.646], [7.205, 9.249, 11.648], [6.568, 6.095, 7.1], [8.771, 3.817, 9.476], [3.797, 8.668, 10.713], [0.454, 9.221, 19.847], [2.935, 6.519, 8.086], [3.462, 4.84, 10.076], [10.207, 0.818, 5.678], [3.209, 9.513, 6.549], [7.265, 7.471, 15.435], [10.044, 8.77, 11.903], [0.55, 9.535, 12.847], [10.301, 0.174, 19.276], [9.024, 1.166, 9.564], [2.65, 5.409, 5.752], [6.499, 6.269, 8.721], [5.573, 2.257, 10.511], [4.184, 0.282, 6.174], [2.167, 3.931, 6.293], [1.015, 5.709, 9.842], [8.343, 9.506, 8.19], [10.048, 2.59, 7.626], [7.656, 6.849, 9.696], [2.191, 0.86, 18.82], [9.527, 10.202, 9.088], [9.956, 4.58, 11.712], [0.786, 3.398, 5.59], [3.445, 0.825, 17.779], [4.304, 8.495, 12.283], [9.984, 9.398, 10.395], [5.345, 10.368, 9.194], [0.546, 5.763, 11.41], [2.064, 4.099, 7.927], [3.828, 9.769, 9.537], [5.848, 8.952, 12.441], [1.741, 9.798, 5.954], [8.543, 4.29, 10.988], [8.673, 8.107, 7.396], [3.147, 9.31, 8.152], [10.413, 7.198, 11.724], [7.174, 4.353, 15.287], [6.426, 8.805, 15.874], [3.262, 2.797, 5.888], [2.335, 5.307, 8.998], [7.808, 5.744, 10.884], [7.249, 0.359, 11.35], [6.666, 1.84, 11.667], [8.526, 8.875, 12.496], [0.245, 10.005, 6.488], [3.556, 2.37, 24.697], [4.674, 2.345, 21.011], [6.728, 7.53, 19.413], [1.114, 2.369, 24.758], [8.638, 0.664, 20.638], [2.263, 4.118, 24.332], [8.764, 7.618, 22.743], [0.475, 6.196, 19.16], [10.175, 5.868, 23.233], [8.804, 9.373, 24.693], [1.993, 6.136, 20.624], [3.534, 2.26, 17.057], [6.038, 1.8, 13.155], [4.606, 9.378, 20.975], [9.183, 5.341, 18.613], [8.804, 2.372, 24.696], [6.362, 2.37, 24.75], [2.262, 0.618, 24.331], [6.043, 0.621, 22.932], [6.729, 3.82, 19.143], [7.509, 4.12, 24.324], [2.978, 4.299, 20.631], [1.114, 9.366, 24.756], [10.177, 2.37, 23.227], [8.766, 0.626, 22.74], [0.621, 2.192, 19.27], [3.261, 0.711, 20.665], [9.979, 9.332, 21.213], [9.167, 2.82, 18.934], [4.185, 7.578, 18.812], [2.263, 7.617, 24.333], [4.516, 5.907, 21.032], [2.551, 4.225, 17.258], [4.925, 5.87, 23.223], [6.039, 4.121, 22.934], [7.51, 7.619, 24.325], [3.398, 10.005, 16.886], [7.332, 1.45, 14.81], [3.516, 0.621, 22.746], [0.885, 2.597, 17.233], [6.363, 5.871, 24.749], [3.556, 9.373, 24.703], [8.337, 7.477, 20.686], [3.514, 7.624, 22.746], [3.176, 7.789, 20.582], [7.512, 0.621, 24.323], [0.791, 0.619, 22.942], [10.178, 9.368, 23.226], [9.872, 5.804, 21.046], [8.572, 4.05, 20.591], [1.59, 8.187, 18.956], [4.925, 2.37, 23.224], [4.576, 0.585, 18.974], [4.704, 4.376, 14.028], [10.047, 2.336, 21.113], [0.789, 4.121, 22.946], [1.116, 5.868, 24.764], [3.559, 5.87, 24.7], [7.52, 9.398, 20.79], [6.364, 9.371, 24.751], [6.421, 5.609, 17.383], [1.941, 9.552, 20.794], [8.761, 4.126, 22.741], [3.512, 4.124, 22.743], [8.804, 5.869, 24.705], [5.597, 2.082, 15.634], [0.791, 7.614, 22.944], [6.061, 9.468, 19.322], [4.925, 9.371, 23.228], [5.779, 5.731, 19.364], [7.518, 2.378, 21.197], [6.041, 7.621, 22.934], [1.869, 0.966, 14.679], [7.289, 5.645, 20.817], [6.89, 10.068, 14.975], [1.864, 9.684, 14.049], [7.078, 0.778, 19.274], [8.526, 2.023, 16.381], [2.283, 3.595, 15.24], [9.195, 1.793, 13.95], [5.809, 5.899, 15.373], [2.137, 2.387, 20.805], [6.157, 2.244, 19.932], [3.87, 2.247, 14.56], [2.967, 7.821, 16.909], [3.8, 4.814, 12.147], [1.535, 6.027, 17.418], [3.954, 4.472, 18.883], [9.834, 4.246, 15.831], [3.839, 5.694, 16.378], [6.444, 9.28, 17.4], [9.81, 7.944, 19.324], [7.203, 8.248, 10.358], [1.38, 4.158, 19.186], [1.81, 8.38, 15.385], [0.164, 2.441, 15.231], [3.48, 9.458, 13.253], [8.223, 4.009, 17.21]]}, "run_times": ["melt and quench of 2 cells with the learned potential PET-MAD, 64 runs (170 atoms): 2,707 to 6,638 s each on 4 vCPUs (AMD EPYC, Intel Xeon).", "r²SCAN relaxation, 128 runs (170 atoms): 291 to 1,567 s each on 16 vCPUs (AMD EPYC, Intel Xeon).", "HSE06 single point, 4 runs (170 atoms): 476 to 1,054 s each on 16 vCPUs (AMD EPYC, Intel Xeon)."]}